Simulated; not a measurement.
{"formula": "LiNpCl6", "space_group": "C2/m", "property": "magnetic ground state among collinear orders", "method": {"name": "r²SCAN+rVV10", "program": "dft", "known_error": "On compounds of Ce, Yb and the actinides in our tests, it told rightly whether a magnet has a net moment or is an antiferromagnet in 29 of 41, and gave moments to 30 of 43 that have no magnetic order."}, "notes": ["The moments are spins alone, and a site's is that within a sphere whose radius is about 0.4 of its atom's shortest bond.", "A label such as Cl1 counts that element's sites, in the structure's order.", "The values with spin–orbit coupling rest on a further run, with no atom moved and the spins started along c. All the others leave it out. A small change in an actinide's spin doesn't show that the coupling matters little.", "A partly filled 5f shell has several states in r²SCAN, and a calculation can end in one that is up to 0.1 eV per atom above the lowest, with another gap and another ranking of the magnetic orders.", "The moments on neptunium are the spins alone, without the orbital moment, which opposes the spin and is usually as large or larger. The real moments on neptunium, and their order, may be quite different, or they may vanish.", "The fillings of the 5f orbitals in these states weren't compared, so some of the difference between them may not be a coupling of the spins.", "r²SCAN puts the filled 5f levels of neptunium too high and the empty ones too low, so the real gap may be much wider than r²SCAN's, as it was by 1.5 to 2 eV in our tests of three dioxides.", "With spin–orbit coupling a gap in r²SCAN+rVV10 is usually too narrow, so it needn't be nearer the real one than the gap without."], "caution": "Some of these results are doubtful; see the notes after them.", "values": {"magnetic_order": "antiferromagnetic", "kind_of_order_is_decided_in_this_method": true, "net_moment_μB_per_formula_unit": 0.0, "site_moments_μB": {"Np": [2.15, -2.15], "Cl1": [0.06, -0.06], "Cl2": [0.05, -0.05]}, "with_spin_orbit": {"sizes_of_spin_moments_μB": {"Np": 1.98}}, "without_it_on_the_same_k_points": {"sizes_of_spin_moments_μB": {"Np": 2.15}}, "list_of_orders": [{"order": "the ground state's order (spins opposed in none of the Np–Np pairs at 6.29 Å, 2/3 at 6.31 Å and all at 7.36 Å)", "energy_meV_per_magnetic_atom": -28}, {"order": "spins opposed in all of the Np–Np pairs at 6.29 Å, 2/3 at 6.31 Å and none at 7.36 Å", "energy_meV_per_magnetic_atom": -27}, {"order": "spins opposed in all of the Np–Np pairs at 6.29 Å, none at 6.31 Å and all at 7.36 Å", "energy_meV_per_magnetic_atom": -0.4}, {"order": "spins opposed in none of the Np–Np pairs at 6.29 Å, 2/3 at 6.31 Å and none at 7.36 Å", "energy_meV_per_magnetic_atom": -0.1}, {"order": "parallel spins", "energy_meV_per_magnetic_atom": 0}]}, "structure": {"cell": {"a": 6.37, "b": 10.867, "c": 6.299, "beta": 109.03}, "sites": [["Li", "2a", 0, 0, 0], ["Np", "2d", 0, 0.5, 0.5], ["Cl", "4i", 0.2554, 0, 0.7403], ["Cl", "8j", 0.2509, 0.3412, 0.752]], "relaxed_in": "r²SCAN+rVV10", "starting_structure": "a calculated one from the Alexandria database"}, "ground_state": {"method": "r²SCAN+rVV10", "program": "dft", "energy_above_hull_meV_per_atom": 22}, "notes_on_the_results": {"notes": ["By their coarse meshes of k-points, the list's energies can be several meV off.", "Spins are opposed in 1/3 of the Np–Np pairs at 6.30 Å and in all at 6.37 Å. The spins form alternating (110) layers, 5.3 Å apart. With its spins parallel, the net moment is 2.00 μB per formula unit, which counts the spin outside the spheres too.", "This is the lowest state found from 12 collinear starts. The list's distances and energies, per Np, are from rougher runs with fewer k-points, on the structure relaxed from parallel spins. With the two compared states relaxed and with the full k-points, this state lies 53 meV per Np below parallel spins. The list leaves out further states, from −0.1 up."]}}